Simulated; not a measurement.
{"formula": "Sr2Pt6SiP", "space_group": "R-3m", "property": "plasma frequency and Fermi velocity", "method": {"name": "r²SCAN", "program": "The DFT code and BoltzTraP2 26.3.1", "known_error": "In our tests on 28 metals, its plasma frequencies missed the measured ones by 13% in the median and were mostly too high, most of all in the magnets Fe and FeSn, at 1.7 and 2.6 times the measured."}, "notes": ["BoltzTraP2 interpolated the bands from 781 irreducible k-points. The sums over the Fermi surface are at 300 K, without spin–orbit coupling. The plasma frequency is Drude's, unscreened. All electrons are taken to have one mean free path λ, which isn't calculated. Correlations that make electrons heavier are left out."], "structure": {"cell": {"a": 6.515, "c": 16.121}, "sites": [["Sr", "6c", 0, 0, 0.288], ["Pt", "18h", 0.1395, 0.8605, 0.1134], ["Si", "3a", 0, 0, 0], ["P", "3b", 0, 0, 0.5]], "relaxed_in": "r²SCAN", "starting_structure": "a calculated one from the Alexandria database"}, "values": {"plasma_frequency_eV": 3.68, "rms_fermi_velocity_1e5_m_per_s": 5.47, "resistivity_times_mean_free_path_1e-16_ohm_m2": 21.6, "lowest_plasma_frequency_eV": 2.4, "highest_plasma_frequency_eV": 4.17, "resistivity_times_mean_free_path_along_best_axis_1e-16_ohm_m2": 17.0, "resistivity_times_mean_free_path_along_worst_axis_1e-16_ohm_m2": 46.5}, "ground_state": {"method": "r²SCAN", "program": "dft", "energy_above_hull_meV_per_atom": 34, "magnetic_order": "none"}, "notes_on_the_results": {"notes": ["The plasma frequency is 4.17 eV in the ab plane and 2.40 along c, with a root mean square of 3.68. On their own k-mesh, these sums have 0.34 states per eV and atom at the Fermi level.", "The resistivity times λ is 17.0 × 10⁻¹⁶ Ω m² in the ab plane and 46.5 along c, with a harmonic mean of 21.6."]}, "run_times": {"this_property": ["r²SCAN single point with band energies (10 atoms, 6×6×6 k-mesh, bands at 44 k-points): 21 s on 4 vCPUs (AMD EPYC).", "r²SCAN single point with band energies, 6 runs (10 atoms, 6×6×6 k-mesh): from 9 s (bands at 116 k-points) to 22 s (bands at 320 k-points) on 16 vCPUs (AMD EPYC), summing to 1.7 min.", "BoltzTraP2, band interpolation and Boltzmann transport, 4 runs (10 atoms, 5 bands): from 5 s (288 irreducible k-points) to 6 s (781 irreducible k-points) on 4 vCPUs (AMD EPYC), summing to 23 s.", "Together these used 30 vCPU-minutes."]}}